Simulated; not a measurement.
{"material": "amorphous Y₀.₇Al₀.₃O₁.₀₉N₀.₂₇ on monolayer WS₂", "family": "amorphous insulators on monolayer channels", "design": {"channel": "WS2", "host": "Y", "guest": "Al", "share": 0.3, "nitrogen": 0.2}, "what": "one cell of amorphous Y₀.₇Al₀.₃O₁.₀₉N₀.₂₇", "formula": "Al13Y31N12O48", "method": "Quenched from the melt with the learned potential PET-MAD, which also gave the vibrations, and relaxed with its cell in r²SCAN (our DFT code). The gap with vibrations is from one snapshot, so its difference from the gap at rest is noisy. A gap is at Γ. It passes over one filled level for every 20 anions, and up to as many empty ones that are spread over fewer than ten atoms. The optical permittivity is from r²SCAN in VASP.", "check_against_measurements": {"summary": "This method failed its check, against 20 barriers for holes by photoemission on MoS₂ and WS₂ of one or more layers. A change of insulator was 1.31 eV off (root mean square), where 0.5 was allowed and predicting no change gives 1.28. The values were 1.0 eV off, and the worst, one each of TiO₂ and ZnO, 2.5 eV. Three changes of channel on silica were 0.95 eV off, against 0.57. Six conduction edges by internal photoemission were from 0.4 eV too low to 1.4 eV too high. These figures are from before hydrogen was tethered to the anions in the melt. The channel's gap, which the barrier for electrons subtracts, is unchecked, as are the density, the permittivity and the bonds.", "properties": {}}, "caveats": ["By our own rule, a cell is partly crystallised if its cations' strongest Bragg peak is over half a perfect crystal's. Glassy ones have 0.15 to 0.4 of it, and some lie between.", "The hybrid's gaps of these glasses can miss those of real films by about 2 eV either way. Silica's is 9.9 eV against a measured 8.9 (Afanas'ev and Stesmans, 2000)."], "quench_ps": 13.8, "partly_crystallised": false, "density_g_cm3": 4.626, "optical_permittivity_zz": 4.053, "gap_ev": {"r2scan": 3.292, "hse06": 4.071, "dielectric_dependent_pbe0": 4.771, "dielectric_dependent_pbe0_with_vibrations": 4.608}, "cations": {"Al": {"anions_around": 4.077, "median_bond_angstrom": 1.826}, "Y": {"anions_around": 6.258, "median_bond_angstrom": 2.316}}, "largest_force_left_ev_angstrom": 0.033, "structure_from_learned_potential": {"lattice_angstrom": [[11.312, 0.0, 0.0], [0.0, 11.312, 0.0], [0.0, 0.0, 11.312]], "sites_fractional": [["Al", 0.4062, 0.9921, 0.5792], ["O", 0.3339, 0.4536, 0.7147], ["O", 0.9658, 0.5541, 0.8613], ["Al", 0.7059, 0.0247, 0.3629], ["Y", 0.1908, 0.1533, 0.6832], ["N", 0.0205, 0.5499, 0.5872], ["O", 0.7142, 0.8859, 0.984], ["Y", 0.4169, 0.5942, 0.6024], ["O", 0.2562, 0.958, 0.6187], ["O", 0.9821, 0.3937, 0.1084], ["O", 0.3738, 0.2379, 0.8778], ["Y", 0.4664, 0.0597, 0.8567], ["O", 0.6278, 0.1616, 0.3824], ["N", 0.5516, 0.6634, 0.0062], ["Y", 0.6877, 0.7753, 0.1455], ["Al", 0.9053, 0.0, 0.5553], ["Y", 0.2086, 0.4959, 0.1044], ["O", 0.1169, 0.2799, 0.8421], ["Al", 0.5377, 0.8217, 0.4056], ["Y", 0.7052, 0.0955, 0.0629], ["O", 0.4464, 0.8819, 0.9182], ["Al", 0.2222, 0.2083, 0.9382], ["Y", 0.1376, 0.9679, 0.0734], ["O", 0.2255, 0.5521, 0.9191], ["N", 0.2719, 0.638, 0.4771], ["O", 0.1093, 0.8243, 0.3696], ["O", 0.9137, 0.8431, 0.5491], ["Y", 0.3894, 0.7743, 0.0699], ["O", 0.0432, 0.6083, 0.0839], ["O", 0.4326, 0.4704, 0.1082], ["O", 0.8414, 0.1612, 0.1816], ["O", 0.4202, 0.421, 0.4401], ["Y", 0.2136, 0.4407, 0.467], ["Al", 0.0129, 0.412, 0.2626], ["O", 0.7785, 0.0382, 0.6494], ["Y", 0.7268, 0.429, 0.786], ["N", 0.8096, 0.3971, 0.4776], ["O", 0.1312, 0.3288, 0.609], ["Y", 0.1117, 0.722, 0.5504], ["Al", 0.9071, 0.529, 0.4721], ["O", 0.2966, 0.9241, 0.1808], ["Al", 0.6486, 0.9596, 0.6116], ["Y", 0.4498, 0.5555, 0.2822], ["Y", 0.2033, 0.2236, 0.2275], ["Y", 0.6518, 0.4871, 0.0684], ["O", 0.5795, 0.4452, 0.6426], ["Y", 0.654, 0.511, 0.48], ["N", 0.5162, 0.9392, 0.6899], ["O", 0.403, 0.1555, 0.6164], ["Y", 0.8862, 0.6763, 0.71], ["Y", 0.0624, 0.723, 0.9273], ["Al", 0.9436, 0.128, 0.2896], ["Y", 0.2936, 0.7818, 0.3345], ["O", 0.5594, 0.4089, 0.8928], ["O", 0.9063, 0.82, 0.829], ["O", 0.8575, 0.0535, 0.404], ["O", 0.8523, 0.2718, 0.7411], ["N", 0.4186, 0.9451, 0.4233], ["N", 0.0337, 0.0899, 0.574], ["O", 0.9639, 0.2776, 0.337], ["O", 0.4256, 0.691, 0.7677], ["O", 0.2909, 0.6511, 0.1938], ["N", 0.5051, 0.7803, 0.2478], ["O", 0.2448, 0.0579, 0.8594], ["N", 0.6751, 0.8965, 0.4664], ["O", 0.6642, 0.9796, 0.2204], ["O", 0.9614, 0.5464, 0.3262], ["Y", 0.6, 0.7698, 0.8523], ["O", 0.2468, 0.186, 0.4237], ["Y", 0.9485, 0.281, 0.5648], ["Y", 0.4163, 0.5415, 0.8967], ["Y", 0.161, 0.0146, 0.4382], ["O", 0.8051, 0.6118, 0.096], ["Y", 0.4721, 0.3107, 0.7281], ["Y", 0.4635, 0.0081, 0.223], ["O", 0.1417, 0.73, 0.739], ["O", 0.7169, 0.6244, 0.767], ["O", 0.5116, 0.0882, 0.0427], ["O", 0.3993, 0.1938, 0.2367], ["O", 0.6228, 0.1785, 0.7944], ["O", 0.1077, 0.1533, 0.0415], ["O", 0.633, 0.478, 0.283], ["Al", 0.7745, 0.1385, 0.7793], ["Y", 0.741, 0.3029, 0.295], ["O", 0.2212, 0.8197, 0.9675], ["N", 0.9752, 0.8617, 0.0633], ["Y", 0.458, 0.2802, 0.0616], ["N", 0.1717, 0.4079, 0.2822], ["Y", 0.9525, 0.2496, 0.9616], ["O", 0.5363, 0.6743, 0.4665], ["Y", 0.4358, 0.2262, 0.4242], ["Al", 0.9161, 0.5204, 0.0225], ["Y", 0.1324, 0.4707, 0.7612], ["Al", 0.8685, 0.9166, 0.9464], ["N", 0.8457, 0.0823, 0.9146], ["O", 0.2617, 0.3078, 0.0587], ["O", 0.0804, 0.0638, 0.2655], ["O", 0.8088, 0.4114, 0.9616], ["Al", 0.8003, 0.789, 0.4513], ["O", 0.8158, 0.7799, 0.3], ["O", 0.6459, 0.2879, 0.1222], ["Y", 0.9805, 0.7297, 0.2214], ["Y", 0.2932, 0.8459, 0.7896], ["O", 0.7992, 0.6443, 0.5098]]}, "structure_after_r2scan": {"lattice_angstrom": [[11.554, 0.285, -0.208], [0.285, 11.222, 0.053], [-0.208, 0.053, 11.205]], "sites_fractional": [["Al", 0.4176, 0.9874, 0.5831], ["O", 0.3335, 0.4563, 0.716], ["O", 0.9674, 0.5508, 0.8615], ["Al", 0.7102, 0.0275, 0.3607], ["Y", 0.2043, 0.1566, 0.6734], ["N", 0.0173, 0.555, 0.5909], ["O", 0.7108, 0.885, 0.9773], ["Y", 0.4125, 0.5932, 0.6032], ["O", 0.2711, 0.9569, 0.6159], ["O", 0.9716, 0.3829, 0.1055], ["O", 0.3756, 0.2408, 0.8775], ["Y", 0.47, 0.0577, 0.8544], ["O", 0.6313, 0.165, 0.3896], ["N", 0.5485, 0.661, 0.0066], ["Y", 0.6869, 0.7759, 0.1421], ["Al", 0.9138, 0.0004, 0.5598], ["Y", 0.2132, 0.4951, 0.1074], ["O", 0.1193, 0.282, 0.8336], ["Al", 0.5414, 0.826, 0.4042], ["Y", 0.7065, 0.101, 0.065], ["O", 0.4382, 0.8824, 0.9189], ["Al", 0.2256, 0.2055, 0.9326], ["Y", 0.1236, 0.9629, 0.0898], ["O", 0.2233, 0.5582, 0.9207], ["N", 0.2635, 0.6349, 0.4806], ["O", 0.1151, 0.8285, 0.3672], ["O", 0.9193, 0.8417, 0.5483], ["Y", 0.3872, 0.7755, 0.0733], ["O", 0.0414, 0.5982, 0.0851], ["O", 0.4253, 0.4712, 0.1054], ["O", 0.8287, 0.1577, 0.1992], ["O", 0.412, 0.415, 0.4266], ["Y", 0.2155, 0.4377, 0.4599], ["Al", 0.0063, 0.4064, 0.2597], ["O", 0.7871, 0.0362, 0.6517], ["Y", 0.7205, 0.4239, 0.777], ["N", 0.8098, 0.4042, 0.4963], ["O", 0.1359, 0.3324, 0.6022], ["Y", 0.1049, 0.7236, 0.5509], ["Al", 0.9053, 0.5308, 0.4744], ["O", 0.2935, 0.9302, 0.1867], ["Al", 0.6604, 0.9609, 0.6116], ["Y", 0.4548, 0.5508, 0.2804], ["Y", 0.2056, 0.2167, 0.2224], ["Y", 0.6556, 0.4868, 0.0624], ["O", 0.5696, 0.4437, 0.6341], ["Y", 0.6573, 0.5249, 0.4878], ["N", 0.536, 0.9349, 0.6926], ["O", 0.4093, 0.1514, 0.6227], ["Y", 0.8806, 0.6718, 0.7109], ["Y", 0.0637, 0.7201, 0.9281], ["Al", 0.9402, 0.131, 0.302], ["Y", 0.2982, 0.7791, 0.3439], ["O", 0.5583, 0.4121, 0.8889], ["O", 0.9015, 0.8164, 0.8283], ["O", 0.8587, 0.0508, 0.41], ["O", 0.8557, 0.2658, 0.7473], ["N", 0.4259, 0.9507, 0.4243], ["N", 0.0405, 0.088, 0.5734], ["O", 0.9531, 0.2822, 0.3463], ["O", 0.4181, 0.6954, 0.7667], ["O", 0.2928, 0.6528, 0.1988], ["N", 0.5093, 0.7871, 0.2433], ["O", 0.2574, 0.0624, 0.8466], ["N", 0.6785, 0.8978, 0.4643], ["O", 0.6635, 0.9813, 0.2191], ["O", 0.9543, 0.5399, 0.3277], ["Y", 0.5907, 0.7679, 0.8465], ["O", 0.2509, 0.1827, 0.4257], ["Y", 0.9541, 0.284, 0.5742], ["Y", 0.4113, 0.5447, 0.8977], ["Y", 0.1666, 0.014, 0.4379], ["O", 0.8051, 0.6098, 0.0929], ["Y", 0.4739, 0.3111, 0.7306], ["Y", 0.4647, 0.0036, 0.2172], ["O", 0.138, 0.7376, 0.74], ["O", 0.7105, 0.6213, 0.7539], ["O", 0.5156, 0.0896, 0.0409], ["O", 0.4002, 0.1924, 0.2365], ["O", 0.6289, 0.1811, 0.7935], ["O", 0.1159, 0.1459, 0.0308], ["O", 0.6361, 0.4841, 0.2886], ["Al", 0.7775, 0.1353, 0.7816], ["Y", 0.7374, 0.3049, 0.3054], ["O", 0.2124, 0.8257, 0.9735], ["N", 0.9701, 0.8541, 0.0662], ["Y", 0.4558, 0.2803, 0.064], ["N", 0.163, 0.4001, 0.2765], ["Y", 0.956, 0.2492, 0.9472], ["O", 0.5203, 0.6793, 0.464], ["Y", 0.4385, 0.2176, 0.4253], ["Al", 0.914, 0.5176, 0.0182], ["Y", 0.1357, 0.4733, 0.7585], ["Al", 0.8625, 0.9117, 0.9468], ["N", 0.8491, 0.0805, 0.9219], ["O", 0.26, 0.3044, 0.0559], ["O", 0.0757, 0.0721, 0.2668], ["O", 0.806, 0.4147, 0.9523], ["Al", 0.8068, 0.7952, 0.4471], ["O", 0.82, 0.7824, 0.2957], ["O", 0.6417, 0.2927, 0.1259], ["Y", 0.9796, 0.7231, 0.2206], ["Y", 0.2806, 0.8539, 0.7952], ["O", 0.7984, 0.6513, 0.5068]]}, "run_times": ["r²SCAN and HSE06 on the channel in our DFT code, 2 runs (3 to 12 atoms): 22 to 28 s each on 16 vCPUs (AMD EPYC, Intel Xeon).", "melt, quench and vibrations of the glass with PET-MAD, 6 runs (104 atoms): 1,314 to 2,002 s each on 4 vCPUs (AMD EPYC, Intel Xeon).", "r²SCAN relaxation of the glass in our DFT code, 6 runs (104 atoms): 103 to 409 s each on 16 vCPUs (AMD EPYC, Intel Xeon).", "levels of the glass in our DFT code, once with HSE06 and twice with dielectric-dependent PBE0, 6 runs (104 atoms): 169 to 601 s each on 16 vCPUs (AMD EPYC, Intel Xeon).", "melt and quench of the film with PET-MAD, 16 runs (130 atoms): 887 to 4,078 s each on 4 vCPUs (AMD EPYC, Intel Xeon).", "relaxation of the sheet on the film with PET-MAD and D3, 16 runs (166 atoms): 434 to 767 s each on 4 vCPUs (AMD EPYC).", "r²SCAN+rVV10 relaxation of the stack in our DFT code, 16 runs (166 atoms): 81 to 273 s each on 16 vCPUs (AMD EPYC, Intel Xeon)."]}